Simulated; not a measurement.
{"formula": "LaBr2", "space_group": "P6_3/mmc", "property": "lattice thermal conductivity", "of": {"temperature_K": 300}, "method": {"name": "the phonons' Boltzmann equation with three-phonon, four-phonon and isotope scattering but none by spins, and wave-like tunnelling between branches, on forces from r²SCAN+rVV10", "program": "The DFT code, phono3py 4.13 and FourPhonon 1.3, with our own scripts for the force constants", "known_error": "In our test of r²SCAN+rVV10 near 300 K on 14 crystals of layers or chains, and none of molecules, it was typically a factor of 1.4 from the measured value, and mostly too high. None of those was a metal or a magnet, or held hydrogen."}, "notes": ["The conductivity is a mean over directions, for the perfect lattice as it is at 0 K, whether or not that survives to this temperature.", "The force constants were fitted to the forces in 92 randomly displaced supercells, with Born charges found by perturbation theory with PBEsol, on the crystal as relaxed in that.", "Across weak bonds the value is the least sure: in three layered crystals, other random supercells moved it by 11 to 24%, and the ratio of the best direction to the worst by up to 37%.", "The forces are those of the antiferromagnetic state that was calculated, at 0 K. Heat that the spins carry is left out, and so is their scattering of phonons. That scattering would lower the lattice's part, above all where the spins are disordered. In our test at 300 K, MnF₂, MnO and MnTe, and NiO and Fe₂O₃ with a U, came out at 0.7 to 1.4 times their measured conductivities, but Cr₂O₃ at 3.4 times.", "The strongest bonds set the cubic forces' share, which says little of a loosely held atom.", "The carriers' medians are weighted by the heat that each mode carries, and that of the free path needn't be the product of the other two. These medians follow whichever modes still carry the heat, so more scattering can raise them.", "The carriers' speed along a direction is only its part that way, and the figures that name no direction are of the mean.", "Branches are counted from the lowest at each wavevector.", "The phonons' mesh has 2,205 wavevectors, and a listed mode's share of the heat is that of all its equivalent wavevectors together. The modes nearest Γ also stand for the longer waves that the mesh misses, so their shares, and those of the lowest frequencies, depend on the mesh.", "Tunnelling between branches is in the conductivity, and is left out of the shares of the heat and of the medians.", "The grains' walls are taken to scatter every phonon. The values by axis within one grain include tunnelling.", "The heat capacity and the diffusivity too are the vibrations' alone.", "Wavevectors q are in the reciprocal axes of the conventional cell.", "The remaining notes are on the crystal's structure and ground state.", "r²SCAN+rVV10 can choose the wrong magnetic order, or give one to a crystal that really has none."], "caution": "The crystal's structure or ground state is in some doubt; see the notes after the results.", "values": {"conductivity_W_per_m_K": 4.7, "conductivity_by_axis_W_per_m_K": {"a": 6.6, "b": 6.6, "c": 0.93}, "isotopically_pure_conductivity_W_per_m_K": 4.7, "conductivity_in_100_nm_grains_W_per_m_K": 3.1, "conductivity_by_axis_within_one_100_nm_grain_W_per_m_K": {"a": 4.4, "b": 4.4, "c": 0.61}, "frequency_below_which_heat_is_carried_in_100_nm_grains_cm-1": {"50%": 50, "90%": 97}, "percent_of_heat_by_the_lowest_three_branches_in_100_nm_grains": 38, "lattice_thermal_diffusivity_mm2_per_s": 3.9, "isochoric_heat_capacity_MJ_per_m3_K": 1.21, "heat_carriers": {"median_free_path_nm": 36, "median_speed_km_per_s": 1.7, "median_lifetime_ps": 16, "percent_of_heat_capacity_that_carries_half_the_heat": 3.9}, "heat_carriers_along_the_best_direction": {"median_speed_km_per_s": 1.4, "median_lifetime_ps": 15, "percent_of_heat_capacity_that_carries_half_the_heat": 2.4}, "heat_carriers_along_the_worst_direction": {"median_speed_km_per_s": 0.82, "median_lifetime_ps": 30, "percent_of_heat_capacity_that_carries_half_the_heat": 0.49}, "frequency_below_which_heat_is_carried_cm-1": {"50%": 41, "90%": 87}, "percent_of_heat_by_frequency_cm-1": {"0 to 20": 20, "20 to 40": 28, "40 to 60": 24, "60 to 80": 16, "80 to 100": 6, "100 to 120": 2, "over 120": 4}, "percent_of_heat_by_branch": {"1": 11, "2": 16, "3": 19, "4": 13, "5": 20, "6": 14, "7 to 18": 7}, "modes_that_carry_the_most_heat": [{"branch": 3, "at": "q = (1/21, 0, 0)", "equivalent_wavevectors": 6, "frequency_cm-1": 15, "speed_km_per_s": 3.3, "lifetime_ps": 200, "percent_of_heat": 4.5}, {"branch": 2, "at": "q = (1/21, 0, 0)", "equivalent_wavevectors": 6, "frequency_cm-1": 8, "speed_km_per_s": 1.9, "lifetime_ps": 600, "percent_of_heat": 4.3}, {"branch": 3, "at": "q = (1/21, 0, 1/5)", "equivalent_wavevectors": 12, "frequency_cm-1": 17, "speed_km_per_s": 2.9, "lifetime_ps": 56, "percent_of_heat": 1.9}, {"branch": 5, "at": "q = (2/21, 1/21, 1/5)", "equivalent_wavevectors": 24, "frequency_cm-1": 39, "speed_km_per_s": 3.0, "lifetime_ps": 25, "percent_of_heat": 1.3}, {"branch": 4, "at": "q = (1/21, 1/21, 1/5)", "equivalent_wavevectors": 12, "frequency_cm-1": 27, "speed_km_per_s": 3.0, "lifetime_ps": 44, "percent_of_heat": 1.3}, {"branch": 1, "at": "q = (1/21, 0, 1/5)", "equivalent_wavevectors": 12, "frequency_cm-1": 10, "speed_km_per_s": 1.7, "lifetime_ps": 96, "percent_of_heat": 1.2}, {"branch": 2, "at": "q = (1/21, 0, 1/5)", "equivalent_wavevectors": 12, "frequency_cm-1": 11, "speed_km_per_s": 1.6, "lifetime_ps": 100, "percent_of_heat": 1.1}, {"branch": 5, "at": "q = (2/21, 1/21, 2/5)", "equivalent_wavevectors": 24, "frequency_cm-1": 40, "speed_km_per_s": 2.8, "lifetime_ps": 21, "percent_of_heat": 1.0}], "heat_capacity_weighted_anharmonic_linewidth_percent_of_frequency": 0.9, "cubic_forces_at_classical_thermal_displacements_percent_of_harmonic": 21, "four_phonon_percent_of_heat_carrying_phonons_scattering": 14, "tunnelling_percent_of_conductivity": 1}, "structure": {"cell": {"a": 4.094, "c": 13.86}, "sites": [["La", "2b", 0, 0, 0.25], ["Br", "4f", "1/3", "2/3", 0.1109]], "relaxed_in": "r²SCAN+rVV10", "starting_structure": "a measured one from the Crystallography Open Database"}, "ground_state": {"method": "r²SCAN+rVV10", "program": "dft", "energy_above_hull_meV_per_atom": 19, "magnetic_order": "antiferromagnetic", "kind_of_order_is_decided_in_this_method": false}, "notes_on_the_results": {"notes": ["The conductivity would be 20% higher without four-phonon scattering, and 9% lower in the relaxation-time approximation.", "Our own correction for the longest sound waves, which phono3py's mesh samples poorly, gives 6% of the conductivity.", "By the fitted force constants, the lowest optical mode at Γ is 19 cm⁻¹, moving the atoms mostly perpendicular to c, with 51% of its kinetic energy on Br and 49% on La; and the lowest mode of the waves that double the cell, at A, is 13 cm⁻¹, moving the atoms mostly perpendicular to c, with 53% of its kinetic energy on Br and 47% on La. Under 40 cm⁻¹ the fit can be off by tens of cm⁻¹, and can hide a weak instability. A mode can be low because its atoms are heavy, so these shares needn't show which atom is held most loosely.", "A separate calculation of its harmonic spectrum, by frozen waves, found no imaginary mode at its own wavevectors.", "The remaining notes are on the crystal's structure and ground state.", "The magnetic order is undecided, since the lowest states are too close to rank with confidence.", "The gap depends on the order: in r²SCAN+rVV10 and on the same k-points, another state, with a net moment of 1.0 μB per formula unit, has a gap that is 0.08 eV narrower.", "At its size, the gap in r²SCAN+rVV10 is typically 20 to 40% too narrow, by our tests, and can be under half the real one."]}, "run_times": {"this_property": ["Drawing of randomly displaced supercells: 1 s on 4 vCPUs (AMD EPYC).", "r²SCAN+rVV10 single point, 96 runs (spin-polarised): from 7 s (24 atoms, 2×2×2 k-mesh) to 40 s (30 atoms, 24 k-points) on 16 vCPUs (AMD EPYC), summing to 26 min.", "PBEsol single point, 2 runs (6 atoms, spin-polarised): 11 s (72 k-points) and 14 s (400 k-points) on 4 vCPUs (AMD EPYC).", "PBEsol relaxation, 2 runs (6 atoms, spin-polarised): 11 s (243 k-points, 2 steps) and 17 s (147 k-points, 7 steps) on 4 vCPUs (AMD EPYC).", "PBEsol single point with band energies, 3 runs (6 atoms, 243 k-points, spin-polarised): from 11 s (bands at 8 k-points) to 25 s (bands at 80 k-points) on 4 vCPUs (AMD EPYC), summing to 49 s.", "PBEsol DFPT permittivity and Born charges with their ground state (6 atoms, 192 k-points, further k-points of its own for the field's response, spin-polarised): 35 s on 16 vCPUs (AMD EPYC).", "phono3py and FourPhonon, phonon Boltzmann transport with three-phonon scattering and randomly sampled four-phonon processes, after a fit of force constants to given forces (6 atoms, 2,205 three-phonon q-points): 3.4 min on 16 vCPUs (Intel Xeon).", "Together these used 8.0 vCPU-hours."]}}